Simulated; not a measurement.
{"formula": "Rh2Sn3", "space_group": "P6_3/mmc", "property": "Mössbauer parameters", "of": {"nucleus": "119Sn"}, "method": {"name": "r²SCAN", "program": "dft", "known_error": "In our tests its isomer shifts missed 27 measured ones by 0.12 mm/s on average, and its splittings were typically a quarter off, and too large for tin(II)."}, "notes": ["The parameters are for atoms at rest. Velocities are for the γ ray of 23.87 keV. The splitting has the sign of eQVzz, for the excited level's tabulated quadrupole moment Q of −132 mb (Stone, IAEA, INDC(NDS)-0833, 2021). A site's number counts its element's sites in the structure's order.", "The isomer shift is against CaSnO₃ or SnO₂, from the density at the nucleus by a straight line that is fitted to the measured shifts of 27 sites. How well it ranks similar crystals hasn't been tested.", "Spin–orbit coupling is left out, which can move the gradients at and beside Sn. In our tests it moved some heavy elements' by next to nothing, and Bi's in Bi₂Se₃ by over half."], "structure": {"cell": {"a": 4.186, "c": 13.456}, "sites": [["Rh", "4f", "1/3", "2/3", 0.1457], ["Sn", "2b", 0, 0, 0.25], ["Sn", "4f", "1/3", "2/3", 0.5665]], "relaxed_in": "r²SCAN", "starting_structure": "a calculated one from the Alexandria database"}, "values": {"sites": {"Sn1": {"isomer_shift_mm_per_s": 1.92, "quadrupole_splitting_mm_per_s": -0.99, "Vzz_1e21_V_per_m2": 12.0, "asymmetry": 0, "Vzz_axis": "along c"}, "Sn2": {"isomer_shift_mm_per_s": 1.81, "quadrupole_splitting_mm_per_s": -0.06, "Vzz_1e21_V_per_m2": 0.77, "asymmetry": 0, "Vzz_axis": "along c (towards a neighbouring Rh)"}}, "mean_isomer_shift_mm_per_s": 1.84}, "ground_state": {"method": "r²SCAN", "program": "dft", "energy_above_hull_meV_per_atom": 44, "magnetic_order": "none"}, "notes_on_the_results": {"notes": ["By Löwdin's projections, Sn1's valence shell holds 1.46 s and 2.52 p electrons, of which the p orbital along the axis of Vzz holds 0.76 electrons, and the two across it 0.88 each on average; Sn2's valence shell holds 1.36 s and 2.48 p electrons, of which the p orbital along the axis of Vzz holds 0.85 electrons, and the two across it 0.82 each on average. These counts move charge from anions to cations, so they compare only between sites with like neighbours, and to about 0.03 electron. In our tests an imbalance of under 0.2 electron followed the gradient poorly. In a few test crystals an s electron was worth about +3.6 mm/s of shift, and a p electron −0.4."]}, "run_times": {"this_property": ["r²SCAN single point with electric field gradients (10 atoms, 2,400 k-points): 12 s on 16 vCPUs (AMD EPYC).", "r²SCAN single point with electric field gradients (10 atoms, 1,125 k-points): 23 s on 4 vCPUs (AMD EPYC).", "r²SCAN single point (10 atoms, 576 k-points): 27 s on 4 vCPUs (AMD EPYC).", "Together these used 6.5 vCPU-minutes."]}}